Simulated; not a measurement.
{"material": "C2/m Al₂O₃(100) on Im-3m Fe(100)", "what": "A dielectric film's permittivity, and the inverse capacitance of its ideal interface, calculated in r²SCAN+rVV10", "check_against_measurements": "The interface capacitance from this method failed its check against measurements, so it is only an ideal, abrupt interface's and shouldn't be taken for a real device's. On six measured capacitors it did worse than guessing, being about 60 m²/F too low for two of amorphous Al₂O₃, for which sapphire stood in, and from 7 too low to 9 too high for the others. The permittivities were far better than guessing, but also missed the bars that were set beforehand: the static one through a few crystals with soft modes, and the electronic one narrowly.", "cell": {"method": "Both lattices are from r²SCAN+rVV10 in VASP, and the electrode is strained to fit the film. This is the pair's smallest fit, whose faces needn't be those that would grow. The learned potential PET-MAD, with D3's dispersion, relaxed 32 placings and chose the endings and how the two lie. The potential has no spin, so it held the electrode rigid, with stand-ins for any Fe or Co. r²SCAN+rVV10 in our DFT code then relaxed the stack to 0.01 eV/Å, within any symmetry that it nearly had, and with the electrode's last 3 Å held where that potential left it. In DFT the electrode started as a ferromagnet. It wasn't searched for unstable modes, and nothing tests whether the two would react.", "film": {"bulk_lattice_lengths_A": [11.754, 2.903, 5.61], "atoms": 40, "thickness_between_outer_atoms_A": 21.0, "plane_at_the_interface_before_relaxing": "1 Al and 2 O"}, "electrode": {"bulk_lattice_lengths_A": [2.855, 2.855, 2.855], "atoms": 14, "thickness_between_outer_atoms_A": 8.5, "plane_at_the_interface_before_relaxing": "2 Fe", "strain_in_the_plane": "+1.7% and −1.8%"}, "shortest_distance_across": "2.15 Å, from the electrode's Fe to the film's O"}, "definitions": "The permittivity is along the film's normal. For a film of thickness t, 1/C per area is t/(ε ε₀) plus this one interface's inverse capacitance, and a capacitor's other interface adds its own. t counts from where the film would begin if all its atoms had the density of its middle, and each Å by which that plane is moved into the film adds 11.29/ε m²/F. A negative value only means that the film acts thinner than t. The added oxide thickness is the same quantity in Å of SiO₂. The electrode's imperfect screening is included. A small part of that, the Fermi level's rise within its bands, was worked out from its levels outside the program. Here t counts from 1.19 Å above the electrode's highest atom. Our DFT code's own output counts t from the input's dielectric_boundary, midway between the two sides, and lacks that small part, so it prints another value.", "with_relaxed_ions": {"method": "r²SCAN+rVV10, on 9×5 k-points with 0.15 eV of Gaussian smearing. A charged sheet over the film draws in 3×10¹² electrons per cm², and the values come from a straight line through the potential's change in the film. The ions relax in its field, at 0 K, with the film free along its normal and in shear but clamped in its plane. Constant forces cancel those that the first relaxation left.", "program": "Our DFT code (PAW, 500 eV)", "known_error": "The permittivity was a median of 4% from measurements at room temperature, on 39 crystals, but four of the five measured above 30 came out 18 to 110% too high. The inverse capacitance failed its check, and in trials on about 40 stacks a thicker film, a tighter relaxation or an electrode's finer k-mesh moved it by up to 0.8 m²/F, but for one that then fell into another structure.", "moment_of_the_cell_bohr_magnetons": 38.9, "errors_from_the_lines_bend_and_any_leak_alone": {"permittivity": 0.03, "inverse_capacitance_m2_per_F": 0.06}, "static_permittivity": 8.11, "inverse_interface_capacitance_m2_per_F": -0.5, "added_oxide_thickness_A": -0.2}, "with_frozen_ions": {"method": "r²SCAN+rVV10, on 9×5 k-points with 0.15 eV of Gaussian smearing. A charged sheet over the film draws in 3×10¹² electrons per cm², and the values come from a straight line through the potential's change in the film. The ions are frozen.", "program": "Our DFT code (PAW, 500 eV)", "known_error": "The permittivity was 5% too high on average, against 36 measured crystals. This inverse capacitance wasn't compared with measurements. A k-mesh twice as fine moved it by up to 0.3 m²/F on ten electrodes. VASP repeated it within 0.5 on five of the six stacks that had a value in both codes.", "moment_of_the_cell_bohr_magnetons": 38.9, "errors_from_the_lines_bend_and_any_leak_alone": {"permittivity": 0.02, "inverse_capacitance_m2_per_F": 0.3}, "electronic_permittivity": 3.02, "inverse_interface_capacitance_m2_per_F": -0.6, "added_oxide_thickness_A": -0.2}, "bulk_crystal": {"method": "The dielectric response of the film's bulk crystal in r²SCAN+rVV10, along the film's normal, at 0 K and in a fixed cell", "program": "our DFT code", "known_error": "Against measurements, the electronic value was 5% too high on average (41 crystals). The static one was a median of 5% off (43), but up to 60% too high where a mode is soft, and over three times too high in rutile.", "pressure_at_this_lattice_GPa": 0.7, "static_permittivity": 8.03, "electronic_permittivity": 3.01}, "structure": {"about": "As relaxed above. The first 40 atoms are the film's.", "cell_in_the_plane_A": [[2.903, 0.0], [0.0, 5.61]], "symbols": "O O Al Al O O Al Al O O O O Al Al O O Al Al O O O O Al Al O O Al Al O O O O Al Al O O Al Al O O Fe Fe Fe Fe Fe Fe Fe Fe Fe Fe Fe Fe Fe Fe", "positions_A": "1.45 1.13 37.63; 1.45 4.30 37.60; 0.00 5.53 37.37; 1.45 2.71 36.79; 0.00 2.69 35.78; 0.00 5.55 35.55; 1.45 5.51 34.58; 0.00 2.79 33.89; 1.45 3.95 33.81; 1.45 1.45 33.70; 0.00 2.62 31.94; 2.90 0.09 31.82; 1.45 1.28 31.77; 0.00 4.15 31.01; 1.45 4.10 30.02; 1.45 1.39 29.91; 0.00 1.35 28.93; 1.45 4.22 28.16; 0.00 5.40 28.12; 2.90 2.87 27.99; 1.45 4.05 26.23; 1.45 1.52 26.10; 0.00 2.70 26.06; 1.45 5.58 25.29; 0.00 5.53 24.31; 0.00 2.83 24.20; 1.45 2.78 23.21; 0.00 0.04 22.44; 1.45 1.22 22.41; 1.45 4.30 22.27; 0.00 5.48 20.51; 0.00 2.95 20.39; 1.45 4.12 20.35; 0.00 1.40 19.57; 1.45 1.37 18.59; 1.45 4.23 18.48; 0.00 4.20 17.51; 1.45 1.39 16.71; 0.00 2.65 16.66; 0.00 0.14 16.64; 0.00 2.80 6.00; 1.45 1.39 7.43; 0.00 2.80 8.86; 1.45 1.39 10.29; 0.00 2.78 11.72; 1.45 1.39 13.21; 0.00 2.85 14.50; 0.00 5.60 6.00; 1.45 4.20 7.43; 0.00 5.60 8.86; 1.45 4.20 10.29; 0.00 5.62 11.72; 1.45 4.20 13.13; 0.00 5.55 14.50"}, "run_times": ["structure search with the learned potential PET-MAD and D3 (54 atoms): 165 s on 16 vCPUs (AMD EPYC).", "r²SCAN+rVV10 relaxation of the stack in our DFT code (54 atoms): 183 s on 16 vCPUs (AMD EPYC).", "r²SCAN+rVV10 gating of the stack with frozen ions in our DFT code (54 atoms): 351 s on 16 vCPUs (AMD EPYC).", "r²SCAN+rVV10 gating of the stack with relaxed ions in our DFT code (54 atoms): 1,223 s on 16 vCPUs (AMD EPYC).", "r²SCAN+rVV10 dielectric response of the bulk crystal in our DFT code (10 atoms): 61 s on 16 vCPUs (AMD EPYC)."]}